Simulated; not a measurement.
{"formula": "Ba3In2O6", "space_group": "I4/mmm", "property": "point defect", "of": {"defect": "Ba on In's site"}, "method": {"name": "r²SCAN supercell at one k-point, searched from several starting structures in PBEsol, relaxed in VASP, given its energies by single points in our DFT code, corrected for its size, and set against HSE06's band edges", "program": "VASP 6.6.1 for the supercells' structures, with our DFT code for their energies, our DFT code for the band edges and the permittivity, and pydefect 0.10.1 for the correction", "known_error": "This sort of defect wasn't checked systematically, but donors' levels deeper than 0.1 eV were 0.4 eV from measured ones on average, and anion vacancies' 0.6 eV; formation energies were 0.5 eV off for Schottky and Frenkel pairs, nearly all in halides, and a like calculation of neutral oxygen vacancies was 0.8 eV off. All those tests but the oxygen vacancies' had VASP's energies for the supercells, and not our DFT code's. The cells weren't relaxed again in our DFT code, which would usually change the energies only slightly."}, "notes": ["Charges from +1 to −1 were calculated, in a supercell of 99 atoms whose images lie 12.6 Å apart. There, at one mean-value k-point, away from Γ, VASP relaxed eight defect structures with PBEsol, and then, with r²SCAN, the best at each charge that the defect held. A relaxation stops, often at its first step in the second functional, once it is predicted to gain under 4 meV more in the first or 8 meV in the second, and that gain is counted. One that runs out of steps may have up to 50 meV left. The size correction (after Kumagai and Oba) uses a static permittivity of 17 to 25 by axis.", "O₂ is taken as no richer than at 1000 K and 1 bar, and all else is at 0 K.", "This Ba has no valence electron left to give once the defect's charge is −1, so at +1 the further holes are on the host's atoms, some of which may have formed a new bond. Only the nearest neighbours are listed, so longer bonds may be left out.", "The remaining notes are on the crystal's structure and ground state.", "The gap of an oxide of Zn, Cd, In or tetravalent Sn in r²SCAN is often half the real one."], "caution": "Some of these results are doubtful; see the notes after them.", "values": {"host_band_gap_eV": 2.1, "stable_charges": [1, -1], "further_charges_may_be_stable": true, "transition_levels": [{"charges": "+1/-1", "above_valence_band_eV": null, "below_conduction_band_eV": null}], "formation_energy_with_fermi_level_at_valence_band_top_eV": {"+1": null, "-1": 2.94}, "formation_energy_with_fermi_level_in_mid_gap_eV": 1.89, "growth_for_these_energies": {"favours_the_defect": "most", "chemical_potentials_from_elements_at_0_K_eV": {"Ba": -4.42, "In": -3.35}, "in_equilibrium_with": ["O₂ gas at 1000 K and 1 bar", "solid BaO from the Materials Project"]}, "opposite_growth": {"chemical_potentials_from_elements_at_0_K_eV": {"Ba": -2.52, "In": -0.01}, "in_equilibrium_with": ["solid BaIn₇ (structure by analogy)", "solid BaIn₂O₄ from OQMD"], "adds_to_formation_energy_eV": 1.43}}, "structure": {"cell": {"a": 4.203, "c": 21.653}, "sites": [["Ba", "2a", 0, 0, 0], ["Ba", "4e", 0, 0, 0.1831], ["In", "4e", 0, 0, 0.3977], ["O", "4e", 0, 0, 0.3016], ["O", "8g", 0, 0.5, 0.084]], "relaxed_in": "r²SCAN", "starting_structure": "a measured one from the Crystallography Open Database"}, "ground_state": {"method": "r²SCAN", "program": "our DFT code", "energy_above_hull_meV_per_atom": 0, "magnetic_order": "none"}, "notes_on_the_results": {"notes": ["Aligned by the mean electrostatic potential, HSE06's valence-band top lies 0.57 eV below r²SCAN's, and its conduction-band bottom 0.19 eV above r²SCAN's, whose gap is 1.33 eV with the supercell's settings. Unless it is said below, a deep level stays put while those edges move, so its depth changes by that edge's shift.", "The formation energies and levels are from single points in our DFT code with r²SCAN, at the same k-point, on the structures that VASP relaxed: the perfect cell's and the defect's at charges of +1 and −1, and also as the trapped hole distorts it. The elements' energies are our DFT code's too, as the chemical potentials are. The structures, the spins, the orbitals that decide which states count and the relaxation that follows a capture are VASP's. So are r²SCAN's own gap and band edges above. Any other structure's energy is VASP's, plus the two codes' difference at the nearest of those charges.", "At a charge of −1, it has 5 O at 2.39 to 2.45 Å, where In had 5 O at 2.08 to 2.14 Å. At a charge of +1, it has 5 O at 2.42 to 2.78 Å, where In had 5 O at 2.08 to 2.14 Å, and lies 0.9 Å off the site, and one O atom has moved 1.4 Å off its site.", "The following capture's numbers are only for information, and aren't settled, since one of its two states is never stable. At a charge of 0 the defect can capture an electron from the conduction-band bottom, which frees 1.45 eV. The atoms then move, by 5.5 amu^½ Å in mass-weighted distance, and give 1.16 eV to phonons, so the emission peaks at 0.29 eV. Of that relaxation, 0.28 eV is the correction for the cell's size, mostly for the ions' polarisation beyond it. The motion and its forces are only those within the cell. By the forces that set off that motion, the phonons' mean energy is 42 meV, and so the Huang–Rhys factor is 27. That makes the band 0.52 eV wide at half its height in the cold, and 0.63 eV at 300 K. The two states' parabolas cross 0.02 eV up, which is the classical barrier to capture without light. Any error in HSE06's gap passes into these energies. This capture is at the level (0/−1), 0.65 eV above the valence-band top and 1.45 eV below the conduction-band bottom. That isn't among the levels above, since the state at a charge of 0 misses being stable by 0.07 eV where it comes nearest. In that state the hole traps itself. It is shared by two O, which close from 2.89 to 2.48 Å and hold 46% and 33% of its orbital.", "With the Fermi level at the valence-band top, the formation energy is 2.29 eV at a charge of 0. By these runs that charge is never stable.", "With two or more holes, this defect may have a lower structure than the search found, since two O atoms can then bond, and not every pair was tried. So the values that this is likeliest to change aren't given, and the others are for the structures that were found."]}, "run_times": {"this_property": ["Our DFT code, r²SCAN single point, 5 runs: from 6 s (11 atoms, 64 k-points) to 2.1 min (99 atoms, 1 k-point, charged cell) on 4 vCPUs, summing to 6.4 min.", "Our DFT code, HSE06 single point with band energies (11 atoms, 147 k-points, bands at 2 k-points): 84 s on 16 vCPUs (AMD EPYC).", "Our DFT code, r²SCAN single point with band energies, 2 runs (11 atoms, 147 k-points): 13 s (bands at 19 k-points) and 22 s (bands at 4 k-points) on 4 vCPUs (Intel Xeon).", "Our DFT code, r²SCAN DFPT Γ-point phonons, permittivity and Born charges with their ground state (11 atoms, 100 k-points, further k-points of its own for the field's response): 35 s on 16 vCPUs (AMD EPYC).", "pydefect, finite-size charge corrections, 16 runs: 2 to 3 s each on 4 vCPUs, summing to 40 s.", "Its runs, timed or not, include those on the perfect crystal, and any on an element, but not those behind its hull of competing phases."]}}